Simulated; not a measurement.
{"formula": "Mg5Se4S", "space_group": "Immm", "property": "lattice thermal conductivity", "of": {"temperature_K": 300}, "method": {"name": "the phonons' Boltzmann equation with three-phonon, four-phonon and isotope scattering, and wave-like tunnelling between branches, on forces from r²SCAN", "program": "The DFT code, phono3py 4.13 and FourPhonon 1.3, with our own scripts for the force constants", "known_error": "In our test of r²SCAN near 300 K on 44 crystals that are bonded in three dimensions, it lay typically 13% above single crystals' measured values and 50% above polycrystals', and one in ten was off by a factor of 2."}, "notes": ["Se and S are ordered here on sites with like surroundings, over which a real sample may mix them at random. The conductivity is the ordered model's. Scattering by disorder is left out, so the disordered alloy's may be several times lower, above all where it mixes unlike masses.", "The conductivity is a mean over directions, for the perfect lattice as it is at 0 K, whether or not that survives to this temperature.", "The force constants were fitted to the forces in 128 randomly displaced supercells, with Born charges found by perturbation theory with r²SCAN.", "The strongest bonds set the cubic forces' share, which says little of a loosely held atom.", "The carriers' medians are weighted by the heat that each mode carries, and that of the free path needn't be the product of the other two. These medians follow whichever modes still carry the heat, so more scattering can raise them.", "Branches are counted from the lowest at each wavevector.", "The phonons' mesh has 990 wavevectors, and a listed mode's share of the heat is that of all its equivalent wavevectors together. The modes nearest Γ also stand for the longer waves that the mesh misses, so their shares, and those of the lowest frequencies, depend on the mesh.", "Tunnelling between branches is in the conductivity, and is left out of the shares of the heat and of the medians.", "The grains' walls are taken to scatter every phonon. The values by axis within one grain have the bulk crystal's tunnelling.", "An element's sites are numbered in the order in which the structure lists them.", "Wavevectors q are in the reciprocal axes of the conventional cell.", "The remaining notes are on the crystal's structure and ground state.", "The gap in r²SCAN is typically 20 to 30% too narrow, by our tests."], "structure": {"cell": {"a": 3.83, "b": 5.422, "c": 19.167}, "sites": [["Mg", "2a", 0, 0, 0], ["Mg", "4i", 0, 0, 0.2016], ["Mg", "4i", 0, 0, 0.4055], ["Se", "4j", 0.5, 0, 0.0991], ["Se", "4j", 0.5, 0, 0.302], ["S", "2d", 0.5, 0, 0.5]], "relaxed_in": "r²SCAN", "starting_structure": "a calculated one from the Alexandria database"}, "values": {"conductivity_W_per_m_K": 5.7, "conductivity_by_axis_W_per_m_K": {"a": 6.4, "b": 5.6, "c": 5.1}, "isotopically_pure_conductivity_W_per_m_K": 5.8, "conductivity_in_100_nm_grains_W_per_m_K": 2.9, "conductivity_by_axis_within_one_100_nm_grain_W_per_m_K": {"a": 3.4, "b": 3.0, "c": 2.4}, "frequency_below_which_heat_is_carried_in_100_nm_grains_cm-1": {"50%": 86, "90%": 188}, "percent_of_heat_by_the_lowest_three_branches_in_100_nm_grains": 57, "lattice_thermal_diffusivity_mm2_per_s": 2.9, "isochoric_heat_capacity_MJ_per_m3_K": 1.95, "heat_carriers": {"median_free_path_nm": 140, "median_speed_km_per_s": 3.3, "median_lifetime_ps": 28, "percent_of_heat_capacity_that_carries_half_the_heat": 0.2}, "frequency_below_which_heat_is_carried_cm-1": {"50%": 45, "90%": 127}, "percent_of_heat_by_frequency_cm-1": {"0 to 20": 12, "20 to 40": 32, "40 to 60": 19, "60 to 80": 10, "80 to 100": 9, "100 to 120": 7, "120 to 140": 3, "140 to 160": 2, "160 to 180": 1, "over 180": 5}, "percent_of_heat_by_branch": {"1": 21, "2": 42, "3": 15, "4": 3, "5": 3, "6": 2, "7 to 30": 14}, "modes_that_carry_the_most_heat": [{"branch": 2, "at": "q = (1/15, 0, 0)", "equivalent_wavevectors": 2, "frequency_cm-1": 21, "speed_km_per_s": 3.5, "lifetime_ps": 420, "percent_of_heat": 7.4}, {"branch": 2, "at": "q = (0, 0, 1/3)", "equivalent_wavevectors": 2, "frequency_cm-1": 21, "speed_km_per_s": 3.6, "lifetime_ps": 340, "percent_of_heat": 6.5}, {"branch": 1, "at": "q = (0, 1/11, 0)", "equivalent_wavevectors": 2, "frequency_cm-1": 19, "speed_km_per_s": 3.4, "lifetime_ps": 380, "percent_of_heat": 6.1}, {"branch": 2, "at": "q = (1/15, 0, 1/3)", "equivalent_wavevectors": 4, "frequency_cm-1": 29, "speed_km_per_s": 3.4, "lifetime_ps": 200, "percent_of_heat": 5.6}, {"branch": 2, "at": "q = (0, 1/11, 0)", "equivalent_wavevectors": 2, "frequency_cm-1": 20, "speed_km_per_s": 3.4, "lifetime_ps": 320, "percent_of_heat": 5.2}, {"branch": 1, "at": "q = (1/15, 0, 1/3)", "equivalent_wavevectors": 4, "frequency_cm-1": 28, "speed_km_per_s": 3.3, "lifetime_ps": 160, "percent_of_heat": 4.3}, {"branch": 3, "at": "q = (1/15, 1/11, 0)", "equivalent_wavevectors": 4, "frequency_cm-1": 47, "speed_km_per_s": 5.6, "lifetime_ps": 28, "percent_of_heat": 2.2}, {"branch": 3, "at": "q = (0, 1/11, 1/3)", "equivalent_wavevectors": 4, "frequency_cm-1": 47, "speed_km_per_s": 5.7, "lifetime_ps": 26, "percent_of_heat": 2.1}], "heat_capacity_weighted_anharmonic_linewidth_percent_of_frequency": 3.3, "that_linewidth_without_four_phonon_scattering_percent": 2.2, "cubic_forces_at_classical_thermal_displacements_percent_of_harmonic": 21, "four_phonon_percent_of_heat_carrying_phonons_scattering": 11, "tunnelling_percent_of_conductivity": 6}, "ground_state": {"method": "r²SCAN", "program": "dft", "energy_above_hull_meV_per_atom": 17, "magnetic_order": "none"}, "notes_on_the_results": {"notes": ["The conductivity would be 14% higher without four-phonon scattering, and unchanged in the relaxation-time approximation.", "Our own correction for the longest sound waves, which phono3py's mesh samples poorly, gives 17% of the conductivity.", "Tunnelling isn't calculated again for the mean values without four-phonon scattering, with one isotope of each element and in grains, but is held at 0.36 W/(m K).", "By the fitted force constants, the lowest optical mode at Γ is 96 cm⁻¹, moving the atoms mostly along a, with 86% of its kinetic energy on Se (74% on Se2 and 12% on Se1) and 14% on Mg; and the lowest mode of the waves that double the cell, at the zone-boundary point q = (0, 0, 1), is 54 cm⁻¹, moving the atoms mostly along a, with 81% of its kinetic energy on Se (63% on Se2 and 19% on Se1) and 19% on Mg (14% on Mg2).", "A separate calculation of its harmonic spectrum, by frozen waves, found no imaginary mode at its own wavevectors."]}, "run_times": {"this_property": ["Drawing of randomly displaced supercells: 1 s on 4 vCPUs (Intel Xeon).", "r²SCAN single point, 90 runs: from 8 s (40 atoms, 9 k-points) to 29 s (50 atoms, 2×2×2 k-mesh) on 16 vCPUs, summing to 21 min.", "r²SCAN single point, 42 runs: from 20 s to 44 s (both of those: 30 atoms, 12 k-points) on 4 vCPUs (AMD EPYC), summing to 21 min.", "r²SCAN DFPT permittivity and Born charges with their ground state (10 atoms, 80 k-points, further k-points of its own for the field's response): 18 s on 16 vCPUs (AMD EPYC).", "phono3py and FourPhonon, phonon Boltzmann transport with three-phonon scattering and randomly sampled four-phonon processes, after a fit of force constants to given forces (10 atoms, 990 three-phonon q-points): 3.5 min on 16 vCPUs (Intel Xeon).", "Together these used 8.1 vCPU-hours."]}}